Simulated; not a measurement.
{"formula": "La3MgAlS7", "space_group": "P6_3", "property": "lattice thermal conductivity", "of": {"temperature_K": 300}, "method": {"name": "the phonons' Boltzmann equation with three-phonon, four-phonon and isotope scattering, and wave-like tunnelling between branches, on forces from r²SCAN", "program": "The DFT code, phono3py 4.13 and FourPhonon 1.3, with our own scripts for the force constants", "known_error": "In our test of r²SCAN near 300 K on 44 crystals that are bonded in three dimensions, it lay typically 13% above single crystals' measured values and 50% above polycrystals', and one in ten was off by a factor of 2."}, "notes": ["The crystal is taken as perfectly ordered, and any mixing of its elements on one kind of site, as in a solid solution, would usually lower the conductivity, and greatly if their masses differ widely.", "The conductivity is a mean over directions, for the perfect lattice as it is at 0 K, whether or not that survives to this temperature.", "The force constants were fitted to the forces in 58 randomly displaced supercells, with Born charges found by perturbation theory with r²SCAN.", "The strongest bonds set the cubic forces' share, which says little of a loosely held atom.", "The carriers' medians are weighted by the heat that each mode carries, and that of the free path needn't be the product of the other two. These medians follow whichever modes still carry the heat, so more scattering can raise them.", "Branches are counted from the lowest at each wavevector.", "The phonons' mesh has 225 wavevectors, and a listed mode's share of the heat is that of all its equivalent wavevectors together. The modes nearest Γ also stand for the longer waves that the mesh misses, so their shares, and those of the lowest frequencies, depend on the mesh.", "Tunnelling between branches is in the conductivity, and is left out of the shares of the heat and of the medians.", "The grains' walls are taken to scatter every phonon. The values by axis within one grain have the bulk crystal's tunnelling.", "An element's sites are numbered in the order in which the structure lists them.", "Wavevectors q are in the reciprocal axes of the conventional cell.", "The remaining notes are on the crystal's structure and ground state.", "The gap in r²SCAN is typically 20 to 30% too narrow, by our tests."], "structure": {"cell": {"a": 10.251, "c": 6.116}, "sites": [["La", "6c", 0.1396, 0.376, 0], ["Mg", "2a", 0, 0, 0.2909], ["Al", "2b", "1/3", "2/3", 0.4201], ["S", "2b", "1/3", "2/3", 0.7834], ["S", "6c", 0.0886, 0.234, 0.5473], ["S", "6c", 0.1031, 0.5833, 0.2743]], "relaxed_in": "r²SCAN", "starting_structure": "a calculated one from the Materials Project"}, "values": {"conductivity_W_per_m_K": 2.1, "conductivity_by_axis_W_per_m_K": {"a": 1.8, "b": 1.8, "c": 2.9}, "isotopically_pure_conductivity_W_per_m_K": 2.2, "conductivity_in_100_nm_grains_W_per_m_K": 1.4, "conductivity_by_axis_within_one_100_nm_grain_W_per_m_K": {"a": 1.1, "b": 1.1, "c": 2.0}, "frequency_below_which_heat_is_carried_in_100_nm_grains_cm-1": {"50%": 47, "90%": 165}, "percent_of_heat_by_the_lowest_three_branches_in_100_nm_grains": 63, "lattice_thermal_diffusivity_mm2_per_s": 1.3, "isochoric_heat_capacity_MJ_per_m3_K": 1.62, "heat_carriers": {"median_free_path_nm": 50, "median_speed_km_per_s": 2.5, "median_lifetime_ps": 15, "percent_of_heat_capacity_that_carries_half_the_heat": 0.42}, "frequency_below_which_heat_is_carried_cm-1": {"50%": 37, "90%": 124}, "percent_of_heat_by_frequency_cm-1": {"0 to 40": 54, "40 to 60": 23, "60 to 80": 7, "80 to 100": 3, "100 to 120": 2, "120 to 140": 3, "140 to 160": 2, "160 to 180": 1, "180 to 200": 1, "over 200": 5}, "percent_of_heat_by_branch": {"1": 27, "2": 23, "3": 26, "4": 2, "5": 2, "6": 2, "7 to 72": 18}, "modes_that_carry_the_most_heat": [{"branch": 3, "at": "q = (1/5, 0, 0)", "equivalent_wavevectors": 6, "frequency_cm-1": 37, "speed_km_per_s": 4.3, "lifetime_ps": 22, "percent_of_heat": 8.2}, {"branch": 3, "at": "q = (1/5, 0, 1/9)", "equivalent_wavevectors": 12, "frequency_cm-1": 48, "speed_km_per_s": 4.4, "lifetime_ps": 13, "percent_of_heat": 8.0}, {"branch": 3, "at": "q = (0, 0, 1/9)", "equivalent_wavevectors": 2, "frequency_cm-1": 27, "speed_km_per_s": 4.4, "lifetime_ps": 65, "percent_of_heat": 6.9}, {"branch": 1, "at": "q = (1/5, 0, 1/9)", "equivalent_wavevectors": 12, "frequency_cm-1": 23, "speed_km_per_s": 2.3, "lifetime_ps": 38, "percent_of_heat": 6.4}, {"branch": 1, "at": "q = (1/5, 0, 0)", "equivalent_wavevectors": 6, "frequency_cm-1": 22, "speed_km_per_s": 2.7, "lifetime_ps": 42, "percent_of_heat": 6.4}, {"branch": 2, "at": "q = (1/5, 0, 1/9)", "equivalent_wavevectors": 12, "frequency_cm-1": 28, "speed_km_per_s": 2.7, "lifetime_ps": 25, "percent_of_heat": 5.8}, {"branch": 2, "at": "q = (1/5, 0, 0)", "equivalent_wavevectors": 6, "frequency_cm-1": 22, "speed_km_per_s": 2.9, "lifetime_ps": 33, "percent_of_heat": 5.4}, {"branch": 1, "at": "q = (1/5, 0, 2/9)", "equivalent_wavevectors": 12, "frequency_cm-1": 35, "speed_km_per_s": 2.5, "lifetime_ps": 19, "percent_of_heat": 3.0}], "heat_capacity_weighted_anharmonic_linewidth_percent_of_frequency": 1.9, "cubic_forces_at_classical_thermal_displacements_percent_of_harmonic": 17, "four_phonon_percent_of_heat_carrying_phonons_scattering": 6, "tunnelling_percent_of_conductivity": 11}, "ground_state": {"method": "r²SCAN", "program": "dft", "energy_above_hull_meV_per_atom": 0, "magnetic_order": "none"}, "notes_on_the_results": {"notes": ["The conductivity would be 6% higher without four-phonon scattering, and unchanged in the relaxation-time approximation.", "Our own correction for the longest sound waves, which phono3py's mesh samples poorly, gives 18% of the conductivity.", "Tunnelling isn't calculated again for the mean values without four-phonon scattering, with one isotope of each element and in grains, but is held at 0.24 W/(m K).", "By the fitted force constants, the lowest optical mode at Γ is 53 cm⁻¹, moving the atoms mostly perpendicular to c, with 81% of its kinetic energy on La and 17% on S (12% on S2); and the lowest mode of the waves that double the cell, at M, is 44 cm⁻¹, moving the atoms mostly perpendicular to c, with 78% of its kinetic energy on La and 19% on S.", "A separate calculation of its harmonic spectrum, by frozen waves, found no imaginary mode at its own wavevectors."]}, "run_times": {"this_property": ["Drawing of randomly displaced supercells: 2 s on 4 vCPUs (Intel Xeon).", "r²SCAN single point, 62 runs: from 14 s (72 atoms, 3 k-points) to 81 s (120 atoms, 9 k-points) on 16 vCPUs (AMD EPYC), summing to 30 min.", "r²SCAN DFPT permittivity and Born charges with their ground state (24 atoms, 36 k-points, further k-points of its own for the field's response): 21 s on 16 vCPUs (AMD EPYC).", "phono3py and FourPhonon, phonon Boltzmann transport with three-phonon scattering and randomly sampled four-phonon processes, after a fit of force constants to given forces (24 atoms, 225 three-phonon q-points): 2.8 min on 16 vCPUs (AMD EPYC).", "Together these used 8.8 vCPU-hours."]}}